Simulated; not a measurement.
{"formula": "URuGa5", "space_group": "P4/mmm", "property": "Bader charges", "method": {"name": "r²SCAN, with Bader's analysis of the density", "program": "our DFT code", "known_error": "In our tests on over 100 crystals, our DFT code's and VASP's mean charges of an element differed by 0.01 e in the median, and by about 0.3 e at most, in perchlorates, where our DFT code's match a calculation with all the electrons."}, "notes": ["Sites are numbered by element in the order of the structure's list, and are given only where an element's atoms differ by 0.05 e or more.", "A Bader charge is not an oxidation state: in a salt it's usually smaller, and in an alloy it also counts how the atoms share the space.", "Our own script averages the atoms' charges, and gives any maximum of the density on a bond between two like atoms of a non-metal or metalloid to those atoms.", "Electrons between the atoms, as in an electride, count as an atom's unless the density has a maximum there.", "The values leave out spin–orbit coupling.", "The remaining notes are on the crystal's structure and ground state.", "A partly filled 5f shell has several states in r²SCAN, and a calculation can end in one that is up to 0.1 eV per atom above the lowest, with another gap and another ranking of the magnetic orders. In our tests, r²SCAN's volumes for metals with moments on uranium ran from 4% too small to 7% too large.", "DFT can miss strong correlation in the 5f bands of uranium, so the real states at the Fermi level may be quite different.", "r²SCAN can give a metal moments that are too large, or that the real one lacks, and can choose the wrong order."], "caution": "The crystal's structure or ground state is in some doubt; see the notes after the results.", "values": {"mean_charges_e": {"U": 1.24, "Ru": -0.94, "Ga": -0.06}, "charges_of_unlike_sites_e": {"Ga1": -0.44, "Ga2": 0.03}, "mean_basin_volumes_Å3": {"U": 20.6, "Ru": 19.4, "Ga": 17.3}}, "structure": {"cell": {"a": 4.315, "c": 6.794}, "sites": [["U", "1a", 0, 0, 0], ["Ru", "1b", 0, 0, 0.5], ["Ga", "1c", 0.5, 0.5, 0], ["Ga", "4i", 0, 0.5, 0.3043]], "relaxed_in": "r²SCAN", "starting_structure": "a calculated one from the Materials Project"}, "ground_state": {"method": "r²SCAN", "program": "our DFT code", "energy_above_hull_meV_per_atom": 0, "magnetic_order": "antiferromagnetic"}, "notes_on_the_results": {"notes": ["The remaining notes are on the crystal's structure and ground state.", "The ground state's moments on uranium are the spins alone, without the orbital moments that spin–orbit coupling brings. The real moments on uranium, and their order, may be quite different, and in many such metals they vanish."]}, "run_times": {"this_property": ["Our DFT code, r²SCAN single point with Bader charges (14 atoms, 320 k-points, spin-polarised): 64 s on 16 vCPUs (AMD EPYC)."]}}